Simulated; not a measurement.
{"formula": "CsFePO4·6H2O", "space_group": "Imm2", "property": "dielectric response", "method": {"name": "r²SCAN+U (U = 2.5 eV on Fe) finite displacements for the vibrations and the Born charges, by forces and Berry phases, and HSE06 perturbation theory for the electronic permittivity, at 0 K, in its magnetic order", "program": "dft", "known_error": "In our tests of this method on magnetic insulators in which HSE06 gave a value, most of them with a U, the electronic permittivity was typically 5% from the measured one (12 crystals, whose mean errors reached 10%), and the static one typically 7% (15, many measured at room temperature, whose mean errors reached 21%), but no tested crystal was molecular or hydrogen-bonded."}, "notes": ["Perturbation theory here doesn't take r²SCAN with spin, so the electronic permittivity is HSE06's, on the same structure.", "Harmonic stretches of bonds to H lie several per cent above the real ones.", "The indices and the reflectance, at normal incidence, hold well below the gap and above the vibrations, and the polarisability is by Clausius and Mossotti's relation. A single permittivity is a mean over directions, and the single index and the reflectance follow from the mean electronic permittivity. The principal indices are listed lowest first, and the birefringence is their spread.", "Tensors have x along a and y in the plane of a and b, and a Born tensor is that of the atom at its site's listed position, with a row for each direction of the field. An element's sites are numbered in the structure's order.", "The listed frequencies are harmonic, at Γ and transverse, with each degenerate set given once, and a negative one is imaginary. Stability away from Γ wasn't calculated.", "The remaining notes are on the crystal's structure and ground state.", "In our tests on oxides, the gap in r²SCAN with a U missed measured ones by 0.5 eV on average, and was about as often too wide as too narrow.", "r²SCAN+U can choose the wrong magnetic order, or give one to a crystal that really has none.", "With a U, an order of the d orbitals can distort a crystal far more than it really does."], "caution": "The crystal's structure or ground state is in some doubt; see the notes after the results.", "values": {"static_permittivity": null, "electronic_permittivity": 2.27, "ionic_permittivity": null, "refractive_index": 1.51, "principal_refractive_indices": [1.503, 1.506, 1.506], "birefringence": 0.003, "reflectance_below_the_gap": 0.041, "electronic_polarisability_Å3_per_formula_unit": 18.0, "static_permittivity_tensor": null, "electronic_permittivity_tensor": [[2.26, 0, 0], [0, 2.27, 0], [0, 0, 2.27]], "born_charges_e": [{"site": "Cs", "mean": 1.28, "tensor": [[1.33, 0, 0], [0, 1.24, 0], [0, 0, 1.28]]}, {"site": "Fe", "mean": 2.05, "tensor": [[2.19, 0, 0], [0, 1.99, 0], [0, 0, 1.96]]}, {"site": "H1", "mean": 0.68, "tensor": [[1.28, 0, 0.57], [0, 0.34, 0], [0.48, 0, 0.43]]}, {"site": "H2", "mean": 0.7, "tensor": [[0.36, 0, 0], [0, 1.41, -0.5], [0, -0.42, 0.34]]}, {"site": "H3", "mean": 0.68, "tensor": [[0.87, 0.16, 0.57], [0.21, 0.24, 0.14], [0.58, 0.08, 0.94]]}, {"site": "H4", "mean": 0.71, "tensor": [[0.3, 0.29, -0.11], [0.23, 1.08, -0.59], [-0.09, -0.65, 0.75]]}, {"site": "P", "mean": 3.19, "tensor": [[3.21, 0, 0], [0, 3.16, 0], [0, 0, 3.2]]}, {"site": "O1", "mean": -1.29, "tensor": [[-1.8, 0, 0], [0, -0.87, 0], [0, 0, -1.19]]}, {"site": "O2", "mean": -1.28, "tensor": [[-0.98, 0, 0], [0, -1.8, 0], [0, 0, -1.08]]}, {"site": "O3", "mean": -1.78, "tensor": [[-2.08, 0, 0.43], [0, -1.53, 0], [0.46, 0, -1.75]]}, {"site": "O4", "mean": -1.79, "tensor": [[-1.38, 0, 0], [0, -2.15, -0.5], [0, -0.47, -1.83]]}, {"site": "O5", "mean": -1.29, "tensor": [[-1.25, -0.1, 0.29], [-0.09, -1.29, 0.33], [0.27, 0.34, -1.34]]}], "infrared_active_frequencies_cm-1": [-78, -33, 34, 47, 51, 86, 89, 100, 112, 127, 150, 172, 175, 269, 283, 288, 301, 304, 305, 363, 382, 392, 409, 466, 545, 560, 564, 677, 711, 769, 807, 821, 832, 844, 861, 902, 906, 924, 942, 957, 980, 989, 991, 992, 1562, 1625, 1633, 1654, 1708, 3090, 3108, 3123, 3150, 3151, 3161, 3218, 3236, 3258, 3316], "permittivity_that_each_adds": null, "other_optical_frequencies_cm-1": [21, 103, 240, 268, 454, 702, 773, 801, 880, 916, 1599, 3062, 3138], "highest_polar_longitudinal_frequency_cm-1": 3339}, "structure": {"cell": {"a": 6.942, "b": 7.243, "c": 10.116}, "sites": [["Cs", "2a", 0, 0, 0], ["Fe", "2b", 0, 0.5, 0.2661], ["H", "4c", 0.3834, 0, 0.4954], ["H", "4d", 0, 0.3842, 0.5258], ["H", "8e", 0.1732, 0.1992, 0.6993], ["H", "8e", 0.215, 0.1833, 0.3159], ["P", "2a", 0, 0, 0.4976], ["O", "2b", 0, 0.5, 0.0518], ["O", "2b", 0, 0.5, 0.4739], ["O", "4c", 0.1814, 0, 0.4088], ["O", "4d", 0, 0.174, 0.5862], ["O", "8e", 0.2268, 0.3032, 0.269]], "relaxed_in": "r²SCAN+U (U = 2.5 eV on Fe)", "starting_structure": "a calculated one from the Materials Project"}, "ground_state": {"method": "r²SCAN+U", "program": "dft", "energy_above_hull_meV_per_atom": 0, "magnetic_order": "ferromagnetic", "kind_of_order_is_decided_in_this_method": false}, "notes_on_the_results": {"notes": ["The static permittivity is too unsure to count as a result. A vibration at Γ is imaginary, at 78i cm⁻¹, so in r²SCAN+U the crystal would distort, unless zero-point motion or heat holds it. The ions' response holds only at a minimum. Moving the atoms along the vibration at 78i cm⁻¹ would lower the space group to Cm. From the electrons and the real vibrations alone, the static permittivity would be 6.65 along a, 8.51 along b and 6.74 along c, with a mean of 7.30. That leaves out a polar vibration that came out imaginary or at zero, so a real crystal's value may be far higher for a field along that vibration's dipole.", "The lowest optical vibration's kinetic energy is 95% O, and the highest one's 96% H.", "By site, the lowest vibration's kinetic energy is 77% O1 and 16% O5.", "For comparison, the crystal was relaxed again and calculated wholly in PBEsol, with a U of 3.5 eV on Fe. Its volume there is 0.8% smaller. Its gap on the k-mesh is then 3.00 eV. That gives a mean electronic permittivity of 2.45 and no firm static one, with the lowest vibration at 85i cm⁻¹. That relaxation, and any run in PBEsol with phonons or Berry phases, count in this record's times, but not in its values.", "The remaining notes are on the crystal's structure and ground state.", "The crystal's relaxation began in space group F-43m with 25 atoms in the primitive cell, and didn't keep that symmetry.", "The lowest calculated mixture of competing phases rests on the fitted energy of Fe, with which that metal's compounds are usually off by 0.1 eV for each of its atoms, and seldom by over 0.3. Alloys and other metal-rich compounds of Fe are left out in r²SCAN+U, and one of them might lower the mixture.", "The magnetic order is undecided, since the lowest states are too close to rank with confidence."]}, "run_times": {"this_property": ["r²SCAN+U finite-difference Γ-point phonons with their ground state (25 atoms, 48 k-points, spin-polarised): 6.6 min on 16 vCPUs (AMD EPYC).", "r²SCAN+U single point with Berry-phase polarisation, 11 runs (25 atoms, 4×4×4 k-mesh, spin-polarised): 28 to 39 s each on 4 vCPUs (AMD EPYC), summing to 6.0 min.", "r²SCAN+U single point with Berry-phase polarisation, 41 runs (25 atoms, 4×4×4 k-mesh, spin-polarised): 8 to 36 s each on 16 vCPUs, summing to 13 min.", "HSE06 single point (25 atoms, 16 k-points, spin-polarised): 79 s on 16 vCPUs (AMD EPYC).", "HSE06 DFPT permittivity and Born charges with their ground state (25 atoms, 16 k-points, spin-polarised): 7.0 min on 32 vCPUs (AMD EPYC).", "PBEsol+U single point, 2 runs (25 atoms, 48 k-points, spin-polarised): 21 to 23 s each on 4 vCPUs (AMD EPYC).", "PBEsol+U search for the lowest filling of the orbitals (25 atoms, 16 k-points, spin-polarised, light settings): 19 s on 4 vCPUs (AMD EPYC).", "PBEsol+U relaxation, 2 runs (25 atoms, spin-polarised): 12 s (144 k-points, 2 steps) and 18 s (48 k-points, 8 steps) on 16 vCPUs (AMD EPYC).", "PBEsol+U single point with band energies, 2 runs (25 atoms, 144 k-points, spin-polarised): 12 s (bands at 16 k-points) and 22 s (bands at 57 k-points) on 16 vCPUs (AMD EPYC).", "PBEsol+U DFPT Γ-point phonons, permittivity and Born charges with their ground state (25 atoms, 48 k-points, spin-polarised): 14 min on 16 vCPUs (AMD EPYC).", "Together these used 14 vCPU-hours."]}}